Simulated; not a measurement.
{"fragment": "PF2O", "formula": "POF2", "face": "Ir(111)", "about": "Part of a network of reactions for the thermal atomic layer deposition of Ir on itself. The slab was cut from the crystal at rev-vdW-DF2's lattice (a = 3.859 Å), and is 11.1 Å thick, with its lowest 67% of atoms held. In rev-vdW-DF2's tests of this slab with Cl, CO and an adatom, a finer k-mesh than the energies' moved an energy of adsorption by up to 0.02 eV (1.0%), a wider cell (where the site was the same) by 0.05 eV (2.3%), and more held layers by 0.06 eV (2.9%), where the percentages are of those energies' mean size.", "method": "Plane-wave PAW DFT. rev-vdW-DF2 made the structures and vibrations, from starts that learned potentials proposed, and r²SCAN+rVV10, optB88-vdW and RPBE are single points on those structures. optB88-vdW is close kin to rev-vdW-DF2, so their agreement shows little, and RPBE has no dispersion, so it binds large fragments too weakly. A star marks what is adsorbed. Each fragment is alone in its cell on a clean face, where a film that grows is crowded and rough. Energies are electronic, with no zero-point energy unless they say so. The slab is Ir96, with its lowest 64 atoms held, in a cell of 1.03 nm² by 27.5 Å, with a dipole correction. Its k-mesh is 2×2 shifted for structures and 3×3 shifted for energies, which are extrapolated from a Gaussian smearing of 0.2 eV. Each energy had a search for lower electronic states. rev-vdW-DF2's also tested for a magnet, and the other methods have spin only where it found one. Free molecules and solids were relaxed in rev-vdW-DF2 too, in cells and meshes of their own, and each method has one cutoff for them and the slab. Atoms count as bonded within 1.22 times the sum of their covalent radii plus 0.1 Å, and hollows of different stacking aren't told apart. Wavenumbers are with the slab held still, so by the reduced mass the stretch of a bond to one of its atoms is too low, by up to about half where that atom is much the lighter.", "search": "The learned potential PET-MAD relaxed 112 starts, which were made by docking it at random sites. It then tried 64 changes to the lowest. Another learned potential relaxed 144 more starts. DFT relaxed 2 of the proposed structures.", "known_errors": ["Against 9 binding energies of H, O and small molecules on Ru, Rh and Ir, derived from measurements, the mean absolute error was 0.33 eV (29% of the mean size) in rev-vdW-DF2, 0.49 (43%) in r²SCAN+rVV10, 0.33 (29%) in optB88-vdW and 0.29 (25%) in RPBE. In rev-vdW-DF2, all of them were too strong. RPBE's error is mostly that of NH₃ and two alkanes, which it binds too weakly or not at all. In rev-vdW-DF2, 7 differences between them of over 0.2 eV (0.61 on average) were 25% off, and 100% had the right sign. So rev-vdW-DF2 missed our pass mark (0.2 eV and 25%, with differences under 50% off and 85% right in sign). Trends between faces are barely tested. No measured case had a halogen, a precursor or a large ligand, or was on Mo or a compound.", "A random 75 early fragments were searched again, about three times as hard and from another seed. In rev-vdW-DF2 that found a state over 0.1 eV lower (3% of a mean formation energy) in 6 of them, by at most 0.8 eV. The larger ones among them had had about 50 to 65 starts on PET-MAD, where later ones have 112."], "first_starts_that_became_something_else_on_PET-MAD": {"PFO* + F*": 9, "PF2* + O*": 2}, "formation_energy_eV": {"reaction": "H2O(g) + PH3(g) + 2 HF(g) → PF2O* + 3.5 H2(g)", "rev-vdW-DF2": -3.02, "r²SCAN+rVV10": -3.51, "optB88-vdW": -3.15, "RPBE": -1.87, "range": "1.64 eV, 57% of their mean size (0.49 eV without RPBE)", "signs": "agree"}, "in_rev-vdW-DF2": {"bonded": "O to 1 Ir; P to 2 Ir", "bonds_to_the_slab_Å": {"O1–Ir(s)": [2.14], "P2–Ir(s)": [2.22, 2.89]}, "own_bonds_Å": {"O1–P2": 1.55, "P2–F3": 1.58, "P2–F4": 1.58}, "bader_charge_e": -0.23, "bader_charges_e": {"O1": -1.29, "P2": 2.65, "F3": -0.8, "F4": -0.8}, "work_function_eV": {"clean": 5.75, "with_it": 5.96}, "d_band_centre_of_the_bonded_atoms_when_clean_eV": -2.13, "largest_move_of_a_slab_atom_Å": 0.13, "wavenumbers_cm-1": "46 89 112 178 202 305 348 394 551 813 826 971", "poses_and_their_eV_above_it_on_the_structures_mesh": [["O to 1 Ir; P to 2 Ir", 0.0], ["O to 1 Ir", 1.65]], "structure_Å": "O1 0.00 0.00 2.17; P2 0.78 -1.34 2.20; F3 -0.03 -2.30 3.15; F4 2.01 -1.11 3.15; Ir(s) -0.20 0.36 0.07; Ir(s) 1.19 -2.05 0.13"}, "run_times": ["a search for a fragment's poses with the learned potential PET-MAD (100 atoms): 837 s on 16 vCPUs (AMD EPYC).", "relaxations with a learned potential, and not DFT (100 atoms): 22 s on one shared H100.", "rev-vdW-DF2 relaxation of a slab, 3 runs (96 to 100 atoms): 58 to 170 s each on 16 vCPUs (AMD EPYC).", "rev-vdW-DF2 single point on a slab, with a search for lower electronic states, 3 runs (96 to 100 atoms): 30 to 482 s each on 16 vCPUs (AMD EPYC).", "r²SCAN+rVV10 single point on a slab, with a search for lower electronic states, 2 runs (96 to 100 atoms): 206 to 397 s each on 16 vCPUs (AMD EPYC).", "optB88-vdW single point on a slab, with a search for lower electronic states, 2 runs (96 to 100 atoms): 52 to 140 s each on 16 vCPUs (AMD EPYC).", "RPBE single point on a slab, with a search for lower electronic states, 2 runs (96 to 100 atoms): 39 to 111 s each on 16 vCPUs (AMD EPYC).", "rev-vdW-DF2 force constants of an adsorbate by finite differences in the DFT code (100 atoms): 1,076 s on 16 vCPUs (AMD EPYC)."]}